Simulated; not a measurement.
{"formula": "Zr2Pd2GaBi", "space_group": "I-42d", "property": "spin–orbit splittings at the band edges", "method": {"name": "r²SCAN with spin–orbit coupling", "program": "dft", "known_error": "In our tests on 11 semiconductors with no atom heavier than tellurium, r²SCAN's split-off energies were typically 5% under the measured ones (in Carrier and Wei, arXiv:cond-mat/0403409), while its gaps are usually too narrow, and its spin splittings have had only one test against measurement (Sakano et al., arXiv:1205.3005)."}, "notes": ["The bands, and so the gap, were made self-consistent with spin–orbit coupling, with no atom moved.", "Coordinates of k are in the reciprocal axes of the conventional cell.", "The remaining notes are on the crystal's structure and ground state.", "The ground state's two gaps alone don't show whether spin–orbit coupling has inverted the bands.", "Without spin–orbit coupling, the gap in r²SCAN of a compound of Pb, Bi or Po can be far wider than the real one, as it is in PbTe and Bi₂Te₃."], "caution": "Some of these results are doubtful; see the notes after them.", "structure": {"cell": {"a": 6.332, "c": 12.609}, "sites": [["Zr", "8c", 0, 0, 0.2434], ["Pd", "8d", 0.237, 0.25, 0.125], ["Ga", "4a", 0, 0, 0], ["Bi", "4b", 0, 0, 0.5]], "relaxed_in": "r²SCAN", "starting_structure": "a calculated one from the Open Quantum Materials Database"}, "values": {"r²SCAN_gap_without_the_coupling_eV": 0.56, "r²SCAN_gap_with_the_coupling_eV": 0.53, "valence_top_at": "Γ", "conduction_bottom_at": "near k = (0.02, 0, 0)", "valence_spin_splitting_meV": 0, "valence_spin_splitting_coefficient_α_eV_Å": "under 0.05", "conduction_spin_splitting_meV": 15, "conduction_spin_splitting_coefficient_α_eV_Å": 0.36}, "ground_state": {"method": "r²SCAN", "program": "dft", "energy_above_hull_meV_per_atom": 0, "magnetic_order": "none"}, "notes_on_the_results": {"notes": ["In so narrow a gap the coupling may have inverted the bands, which this calculation doesn't check.", "Without the coupling, the valence edge at Γ has three levels within 7.5 meV. With it, the second pair of levels there lies 4.9 meV lower than the first, and the third 121 meV lower. The closest fit to one threefold level has a split-off energy of 118 meV. That doesn't count as a value, since without the coupling another level lies 432 meV lower, and the coupling here may be strong enough to mingle the two.", "Without the coupling, the conduction edge isn't a threefold level that lies clear of the other bands, so it gets no split-off energy.", "Spins at the valence edge: the band's two branches lie within 1 meV of each other. Near Γ they have no splitting that is linear in k, or one with a coefficient under 0.05 eV Å.", "Spins at the conduction edge: the band's two branches lie 15 meV apart. The edge lies 0.021 Å⁻¹ from Γ, where time reversal makes them meet, and 3.9 meV lower than the band there. Near Γ they part by 2αk, with a linear coefficient α of 0.36 eV Å across [0 0 1] and next to nothing along it. The spins turn the opposite way to k as k goes round the point, in Dresselhaus's pattern. Their component along any one axis makes up at most 50% of their squared length, with each direction of k weighted by its splitting squared."]}, "run_times": {"this_property": ["r²SCAN+SOC single point with band energies (12 atoms, 75 k-points, with a search for the band edges): 2.4 min on 16 vCPUs (AMD EPYC)."]}}